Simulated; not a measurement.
{"material": "Pa-3 CoS₂(100) on P6₃/mmc PtSb(10-10)", "family": "joints between two conductors", "design": {"substrate": "PtSb", "film": "CoS2", "fit": 1}, "method": "One abrupt interface between two stoichiometric slabs in vacuum, at 0 K, with the film strained to the substrate. Indices are on the axes of each space group's standard setting. Each crystal was relaxed beforehand in r²SCAN+rVV10 in VASP. The learned potential PET-MAD ranked its faces and endings, and with D3 chose the arrangement, and but for magnetic metals and some other magnets set the film's thinning and inner displacements and each slab's far face, which DFT holds as they are. r²SCAN+rVV10 in our DFT code (PAW, 480 eV, dipole correction) relaxed up to 6 Å on each side of the interface, and the same atoms of each slab alone, for up to three pairs of endings. The values are those of the pair with the highest work of separation less the cost of its two cuts, which is the potential's less what the bare slabs gain in DFT.", "check_against_measurements": {"summary": "The works were compared with published values for 30 pairs. The 6 pairs of solid elements, whose values rest on estimated surface energies, were 0.27 J/m² off (root mean square), but the 24 of a metal on a carbide, nitride or boride, mostly measured as liquid drops and then raised by 28% (the median by which the solid metals' calculated surface energies exceed their liquids' measured surface tensions), were 1.3 J/m² too high on average, and their differences hardly beat predicting none (1.15 against 1.26 J/m²). The work functions of 41 faces, nearly all of elements, were 0.31 eV off, and 0.11 eV too low on average. Works between other compounds, and the distance, are unchecked. About a fifth of the library was added after this comparison: most of its magnets, ordered alloys and semimetals, every crystal of over 24 atoms, and those with Pr, Nd or a noble gas.", "properties": {"work of separation": {"bar": "missed, with an error in a change of 1.18 J/m², against a bar of 0.45 and 1.44 for predicting no change", "least_change_taken_as_resolved": "1.45 J/m²"}, "contact potential": {"bar": "missed, with an error in a change of 0.41 eV, against a bar of 0.30 and 0.82 for predicting no change", "least_change_taken_as_resolved": "0.45 eV"}}}, "warnings": ["r²SCAN often makes a magnetic metal's moments too large, as it may CoS₂'s.", "Nothing tests how far the two crystals would react in time, or whether this interface could be grown. Other faces, endings or oxygen contents can give very different values."], "substrate": {"formula": "PtSb", "space_group": "P6_3/mmc", "lattice_lengths_A": [4.16, 4.16, 5.52], "face": "(10-10)", "cells_in_the_ending": 1, "outer_planes_before_relaxing": "Sb, Pt₂ at 1.2 Å, Sb at 2.4 Å", "on_the_relaxed_bare_face": "each element's outermost atom lies at a depth of 0.0 Å for Sb and 1.2 Å for Pt", "bare_work_function_eV": 4.63}, "film": {"formula": "CoS2", "space_group": "Pa-3", "lattice_lengths_A": [5.504, 5.504, 5.504], "face": "(100)", "cells_in_the_ending": 1, "outer_planes_before_relaxing": "S₂, Co₂ at 0.6 Å, S₂ at 1.2 Å, S₂ at 2.8 Å", "on_the_relaxed_bare_face": "each element's outermost atom lies at a depth of 0.0 Å for S and 0.7 Å for Co", "note": "The lattice lengths are the unstrained crystal's, and the bare levels the strained film's.", "bare_work_function_eV": 4.82}, "fit": "3 cells of CoS₂(100) on 4 of PtSb(10-10), with [010] along [0001], in 91.9 Å² and 154 atoms; the film is strained by +0.8% and +0.3% in the plane and −0.6% along its normal", "values": {"work_of_separation_J_per_m2": 0.61, "shortest_distance_across_A": 2.75, "contact_potential_eV": 0.19}, "standard_errors": {}, "definitions": {"work_of_separation_J_per_m2": "The energy to part the interface into two relaxed slabs, with the film still strained.", "shortest_distance_across_A": "The shortest distance between an atom of the substrate and one of the film.", "contact_potential_eV": "The film's work function less the substrate's, on the bare faces that join."}, "search": ["the learned potential PET-MAD, with D3's dispersion, relaxed 32 placings, and has a work of separation of 0.81 J/m² for this one", "PtSb ends, before relaxing and in one cell of its face, in Sb, Pt₂ at 1.2 Å, Sb at 2.4 Å", "CoS₂ ends, before relaxing and in one cell of its face, in S₂, Co₂ at 0.6 Å, S₂ at 1.2 Å, S₂ at 2.8 Å", "the potential has no spin, and was given Ni in place of Co", "in the search, magnetic CoS₂ kept its bulk's structure throughout"], "other_endings": [], "bonding": "shortest distance across 2.75 Å (Co–Sb, the film's atom first); contacts within 1.17 times their covalent radii and 0.7 Å of both atoms' shortest: Co–Sb 4.4 per nm² at 2.75–2.83 Å", "magnetism": ["bulk CoS₂ is ferromagnetic, with 1.0 µB on Co and 1.0 µB for each formula unit, which came lowest from 6 collinear starts in VASP's r²SCAN before it was relaxed, by 59 meV for each magnetic atom; longer and non-collinear orders weren't tried, and the real crystal's may differ", "in our DFT code's spheres, which differ from VASP's, its magnetic atoms nearest the interface have 0.9 to 1.1 µB on Co, against 1.1 µB on Co at the bare face; inside the slab they have 1.0 µB on Co", "with spins started as in the bulk, the joined cell has 29.7 µB, and its parts 30.0"], "moments_of_the_structures_atoms_bohr_magnetons": [0.0, 0.0, -0.0, 0.0, -0.0, -0.0, -0.0, -0.0, 0.0, 0.0, -0.01, 0.01, 0.0, 0.0, 0.03, -0.01, -0.0, -0.0, -0.0, -0.0, -0.0, 0.0, -0.0, -0.0, -0.0, -0.0, 0.0, 0.0, 0.0, 0.01, 0.01, -0.01, 0.0, -0.0, 0.0, 0.0, -0.0, -0.0, -0.0, -0.0, 0.0, -0.01, 0.0, 0.01, 0.0, 0.03, 0.0, -0.01, -0.0, -0.0, -0.0, -0.0, -0.0, -0.0, 0.0, -0.0, -0.0, 0.0, -0.0, 0.0, 0.0, 0.01, 0.01, -0.01, -0.05, -0.05, 1.12, 1.12, -0.04, -0.04, 0.01, 0.01, 0.96, 0.96, -0.02, -0.02, -0.01, -0.01, 1.04, 1.02, -0.01, -0.01, -0.02, -0.01, 1.06, 1.01, 0.0, -0.0, -0.04, -0.03, 0.91, 1.14, -0.04, -0.03, -0.05, -0.05, 1.12, 1.12, -0.04, -0.04, 0.01, 0.01, 0.96, 0.97, -0.02, -0.02, -0.01, -0.01, 1.04, 1.04, -0.01, -0.01, -0.01, -0.02, 1.01, 0.99, -0.0, 0.0, -0.03, -0.03, 1.09, 0.91, -0.03, -0.04, -0.05, -0.05, 1.12, 1.12, -0.04, -0.04, 0.01, 0.01, 0.97, 0.96, -0.02, -0.02, -0.01, -0.01, 1.02, 1.04, -0.01, -0.01, -0.02, -0.02, 0.99, 1.06, -0.0, -0.0, -0.03, -0.04, 1.14, 1.09, -0.03, -0.03], "structure": {"cell_A": [[0.0, 5.52, 0.0], [-16.64, 0.0, 0.0], [0.0, 0.0, 40.32]], "symbols": "Sb Pt Pt Sb Sb Pt Pt Sb Sb Pt Pt Sb Sb Pt Pt Sb Sb Pt Pt Sb Sb Pt Pt Sb Sb Pt Pt Sb Sb Pt Pt Sb Sb Pt Pt Sb Sb Pt Pt Sb Sb Pt Pt Sb Sb Pt Pt Sb Sb Pt Pt Sb Sb Pt Pt Sb Sb Pt Pt Sb Sb Pt Pt Sb S S Co Co S S S S Co Co S S S S Co Co S S S S Co Co S S S S Co Co S S S S Co Co S S S S Co Co S S S S Co Co S S S S Co Co S S S S Co Co S S S S Co Co S S S S Co Co S S S S Co Co S S S S Co Co S S S S Co Co S S", "substrate_atoms": 64, "positions_from_the_learned_potential_A": [[-12.48, 1.38, 6.7], [-10.41, 0.01, 7.92], [-10.4, 2.75, 7.91], [-8.32, 4.14, 8.96], [-10.4, 1.38, 10.24], [-8.32, 5.52, 11.4], [-8.32, 2.76, 11.41], [-10.4, 4.14, 12.59], [-12.48, 1.38, 13.79], [-10.4, 0.02, 14.99], [-10.44, 2.78, 14.97], [-8.32, 4.13, 16.06], [-10.45, 1.42, 17.4], [-12.49, 0.16, 18.58], [-12.46, 2.93, 18.61], [-10.3, 4.31, 19.62], [-8.32, 1.38, 6.7], [-6.25, 0.01, 7.92], [-6.24, 2.75, 7.91], [-4.16, 4.14, 8.96], [-6.24, 1.38, 10.24], [-4.16, 5.52, 11.4], [-4.16, 2.76, 11.41], [-6.24, 4.14, 12.59], [-8.32, 1.38, 13.79], [-6.2, 5.49, 14.96], [-6.23, 2.72, 15.01], [-4.16, 4.07, 16.21], [-6.18, 1.27, 17.41], [-8.28, 5.49, 18.38], [-8.34, 2.73, 18.34], [-6.33, 3.91, 19.65], [-4.16, 1.38, 6.7], [-2.09, 0.01, 7.92], [-2.08, 2.75, 7.91], [-0.0, 4.14, 8.96], [-2.08, 1.38, 10.24], [-0.0, 5.52, 11.4], [-0.0, 2.76, 11.41], [-2.08, 4.14, 12.59], [-4.16, 1.38, 13.79], [-2.12, 5.51, 14.97], [-2.09, 2.74, 15.0], [-16.64, 4.15, 16.06], [-2.13, 1.34, 17.4], [-4.14, 5.34, 18.61], [-4.17, 2.59, 18.58], [-1.98, 3.96, 19.62], [-16.64, 1.38, 6.7], [-14.57, 0.01, 7.92], [-14.56, 2.75, 7.91], [-12.48, 4.14, 8.96], [-14.56, 1.38, 10.24], [-12.48, 5.52, 11.4], [-12.48, 2.76, 11.41], [-14.56, 4.14, 12.59], [-16.64, 1.38, 13.79], [-14.55, 0.04, 15.0], [-14.52, 2.79, 14.97], [-12.48, 4.21, 16.21], [-14.5, 1.48, 17.41], [-0.02, 0.03, 18.34], [-16.59, 2.79, 18.37], [-14.65, 4.37, 19.65], [-10.58, 3.36, 33.62], [-13.36, 4.91, 33.62], [-15.52, 5.51, 33.02], [-12.75, 2.75, 33.02], [-14.91, 2.15, 32.42], [-12.14, 0.6, 32.42], [-12.14, 3.36, 30.88], [-14.91, 4.91, 30.88], [-12.75, 5.51, 30.28], [-15.52, 2.75, 30.28], [-13.36, 2.15, 29.68], [-10.58, 0.6, 29.68], [-10.58, 3.36, 28.15], [-13.36, 4.91, 28.15], [-15.52, 5.51, 27.55], [-12.75, 2.75, 27.55], [-14.91, 2.15, 26.95], [-12.14, 0.6, 26.95], [-12.14, 3.36, 25.41], [-14.91, 4.91, 25.41], [-12.75, 5.51, 24.81], [-15.52, 2.75, 24.81], [-13.36, 2.15, 24.21], [-10.58, 0.6, 24.21], [-10.58, 3.36, 22.67], [-13.36, 4.91, 22.67], [-15.52, 5.51, 22.07], [-12.75, 2.75, 22.07], [-14.91, 2.15, 21.47], [-12.14, 0.6, 21.47], [-5.04, 3.36, 33.62], [-7.81, 4.91, 33.62], [-9.97, 5.51, 33.02], [-7.2, 2.75, 33.02], [-9.37, 2.15, 32.42], [-6.59, 0.6, 32.42], [-6.59, 3.36, 30.88], [-9.37, 4.91, 30.88], [-7.2, 5.51, 30.28], [-9.97, 2.75, 30.28], [-7.81, 2.15, 29.68], [-5.04, 0.6, 29.68], [-5.04, 3.36, 28.15], [-7.81, 4.91, 28.15], [-9.97, 5.51, 27.55], [-7.2, 2.75, 27.55], [-9.37, 2.15, 26.95], [-6.59, 0.6, 26.95], [-6.59, 3.36, 25.41], [-9.37, 4.91, 25.41], [-7.2, 5.51, 24.81], [-9.97, 2.75, 24.81], [-7.81, 2.15, 24.21], [-5.04, 0.6, 24.21], [-5.04, 3.36, 22.67], [-7.81, 4.91, 22.67], [-9.97, 5.51, 22.07], [-7.2, 2.75, 22.07], [-9.37, 2.15, 21.47], [-6.59, 0.6, 21.47], [-16.13, 3.36, 33.62], [-2.26, 4.91, 33.62], [-4.43, 5.51, 33.02], [-1.65, 2.75, 33.02], [-3.82, 2.15, 32.42], [-1.05, 0.6, 32.42], [-1.05, 3.36, 30.88], [-3.82, 4.91, 30.88], [-1.65, 5.51, 30.28], [-4.43, 2.75, 30.28], [-2.26, 2.15, 29.68], [-16.13, 0.6, 29.68], [-16.13, 3.36, 28.15], [-2.26, 4.91, 28.15], [-4.43, 5.51, 27.55], [-1.65, 2.75, 27.55], [-3.82, 2.15, 26.95], [-1.05, 0.6, 26.95], [-1.05, 3.36, 25.41], [-3.82, 4.91, 25.41], [-1.65, 5.51, 24.81], [-4.43, 2.75, 24.81], [-2.26, 2.15, 24.21], [-16.13, 0.6, 24.21], [-16.13, 3.36, 22.67], [-2.26, 4.91, 22.67], [-4.43, 5.51, 22.07], [-1.65, 2.75, 22.07], [-3.82, 2.15, 21.47], [-1.05, 0.6, 21.47]], "relaxed_positions_A": [[-12.48, 1.38, 6.7], [-10.41, 0.01, 7.92], [-10.4, 2.75, 7.91], [-8.32, 4.14, 8.96], [-10.4, 1.38, 10.24], [-8.32, 5.52, 11.4], [-8.32, 2.76, 11.41], [-10.4, 4.14, 12.59], [-12.48, 1.38, 13.79], [-10.4, 0.03, 15.0], [-10.45, 2.78, 14.97], [-8.32, 4.13, 16.06], [-10.46, 1.4, 17.42], [-12.49, 0.17, 18.66], [-12.45, 2.95, 18.6], [-10.29, 4.26, 19.63], [-8.32, 1.38, 6.7], [-6.25, 0.01, 7.92], [-6.24, 2.75, 7.91], [-4.16, 4.14, 8.96], [-6.24, 1.38, 10.24], [-4.16, 5.52, 11.4], [-4.16, 2.76, 11.41], [-6.24, 4.14, 12.59], [-8.32, 1.38, 13.79], [-6.2, 5.48, 14.96], [-6.23, 2.71, 15.01], [-4.16, 4.05, 16.22], [-6.16, 1.27, 17.42], [-8.27, 5.48, 18.37], [-8.35, 2.7, 18.32], [-6.34, 3.92, 19.63], [-4.16, 1.38, 6.7], [-2.09, 0.01, 7.92], [-2.08, 2.75, 7.91], [-0.0, 4.14, 8.96], [-2.08, 1.38, 10.24], [-0.0, 5.52, 11.4], [0.0, 2.76, 11.41], [-2.08, 4.14, 12.59], [-4.16, 1.38, 13.79], [-2.13, 5.5, 14.97], [-2.08, 2.73, 15.01], [-16.64, 4.15, 16.06], [-2.14, 1.35, 17.42], [-4.13, 5.32, 18.6], [-4.17, 2.58, 18.65], [-1.97, 4.01, 19.62], [-16.64, 1.38, 6.7], [-14.57, 0.01, 7.92], [-14.56, 2.75, 7.91], [-12.48, 4.14, 8.96], [-14.56, 1.38, 10.24], [-12.48, 5.52, 11.4], [-12.48, 2.76, 11.41], [-14.56, 4.14, 12.59], [-16.64, 1.38, 13.79], [-14.55, 0.05, 15.01], [-14.52, 2.8, 14.96], [-12.48, 4.23, 16.23], [-14.48, 1.48, 17.43], [-0.03, 0.05, 18.32], [-16.58, 2.8, 18.37], [-14.66, 4.35, 19.63], [-10.59, 3.36, 33.65], [-13.36, 4.91, 33.65], [-15.53, 5.51, 33.04], [-12.76, 2.75, 33.04], [-14.92, 2.15, 32.44], [-12.15, 0.6, 32.44], [-12.15, 3.36, 30.91], [-14.92, 4.91, 30.91], [-12.76, 5.51, 30.31], [-15.53, 2.75, 30.31], [-13.36, 2.15, 29.71], [-10.59, 0.6, 29.71], [-10.59, 3.36, 28.17], [-13.36, 4.91, 28.17], [-15.53, 5.51, 27.57], [-12.76, 2.75, 27.57], [-14.92, 2.15, 26.97], [-12.15, 0.6, 26.97], [-12.15, 3.36, 25.43], [-14.92, 4.89, 25.42], [-12.76, 5.51, 24.81], [-15.54, 2.75, 24.82], [-13.37, 2.13, 24.25], [-10.59, 0.59, 24.22], [-10.6, 3.32, 22.66], [-13.36, 4.88, 22.6], [-15.51, 5.48, 22.08], [-12.76, 2.7, 22.12], [-14.86, 2.06, 21.49], [-12.11, 0.65, 21.42], [-5.04, 3.36, 33.65], [-7.82, 4.91, 33.65], [-9.98, 5.51, 33.04], [-7.21, 2.75, 33.04], [-9.37, 2.15, 32.44], [-6.6, 0.6, 32.44], [-6.6, 3.36, 30.91], [-9.37, 4.91, 30.91], [-7.21, 5.51, 30.31], [-9.98, 2.75, 30.31], [-7.82, 2.15, 29.71], [-5.04, 0.6, 29.71], [-5.04, 3.36, 28.17], [-7.82, 4.91, 28.17], [-9.98, 5.51, 27.57], [-7.21, 2.75, 27.57], [-9.37, 2.15, 26.97], [-6.6, 0.6, 26.97], [-6.6, 3.37, 25.42], [-9.37, 4.9, 25.41], [-7.22, 5.52, 24.82], [-9.99, 2.74, 24.82], [-7.82, 2.15, 24.23], [-5.05, 0.61, 24.25], [-5.04, 3.38, 22.6], [-7.82, 4.92, 22.6], [-10.0, 5.49, 22.07], [-7.19, 2.78, 22.08], [-9.31, 2.1, 21.46], [-6.54, 0.68, 21.49], [-16.14, 3.36, 33.65], [-2.27, 4.91, 33.65], [-4.44, 5.51, 33.04], [-1.66, 2.75, 33.04], [-3.83, 2.15, 32.44], [-1.05, 0.6, 32.44], [-1.05, 3.36, 30.91], [-3.83, 4.91, 30.91], [-1.66, 5.51, 30.31], [-4.44, 2.75, 30.31], [-2.27, 2.15, 29.71], [-16.14, 0.6, 29.71], [-16.14, 3.36, 28.17], [-2.27, 4.91, 28.17], [-4.44, 5.51, 27.57], [-1.66, 2.75, 27.57], [-3.83, 2.15, 26.97], [-1.05, 0.6, 26.97], [-1.05, 3.36, 25.41], [-3.83, 4.9, 25.43], [-1.67, 5.52, 24.82], [-4.44, 2.76, 24.81], [-2.27, 2.15, 24.22], [-16.14, 0.59, 24.23], [-16.14, 3.34, 22.6], [-2.28, 4.94, 22.66], [-4.44, 5.56, 22.12], [-1.68, 2.78, 22.07], [-3.79, 2.1, 21.42], [-0.99, 0.64, 21.46]], "largest_force_eV_per_A": 0.054}, "run_times": ["structure search with the learned potential PET-MAD and D3 (154 atoms): 206 s on 16 vCPUs (AMD EPYC).", "r²SCAN+rVV10 relaxation of a slab in our DFT code, 3 runs (64 to 154 atoms): 260 to 1,750 s each on 16 vCPUs (Intel Xeon).", "r²SCAN+rVV10 single point of a slab in our DFT code (154 atoms): 383 s on 60 vCPUs (AMD EPYC).", "r²SCAN+rVV10 single point of a slab in our DFT code, 2 runs (64 to 90 atoms): 69 to 182 s each on 16 vCPUs (AMD EPYC)."]}